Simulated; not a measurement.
{"formula": "WP", "space_group": "Pnma", "property": "Bader charges", "method": {"name": "r²SCAN, with Bader's analysis of the density", "program": "our DFT code", "known_error": "In our tests on over 100 crystals, our DFT code's and VASP's mean charges of an element differed by 0.01 e in the median, and by about 0.3 e at most, in perchlorates, where our DFT code's match a calculation with all the electrons."}, "notes": ["A Bader charge is not an oxidation state: in a salt it's usually smaller, and in an alloy it also counts how the atoms share the space.", "Our own script averages the atoms' charges, and gives any maximum of the density on a bond between two like atoms of a non-metal or metalloid to those atoms.", "Electrons between the atoms, as in an electride, count as an atom's unless the density has a maximum there.", "The values leave out spin–orbit coupling.", "The remaining notes are on the crystal's structure and ground state.", "A real form can lie above another if it is made at high pressure or temperature. DFT can also misrank two forms, as r²SCAN puts rutile above anatase, and hcp Co above bcc."], "values": {"mean_charges_e": {"W": 0.92, "P": -0.92}, "mean_basin_volumes_Å3": {"W": 13.7, "P": 15.3}}, "structure": {"cell": {"a": 5.738, "b": 3.265, "c": 6.208}, "sites": [["W", "4c", 0.0137, 0.25, 0.1875], ["P", "4c", 0.1851, 0.25, 0.5673]], "relaxed_in": "r²SCAN", "starting_structure": "a calculated one from the Materials Project"}, "ground_state": {"method": "r²SCAN", "program": "our DFT code", "energy_above_hull_meV_per_atom": 34, "magnetic_order": "none"}, "notes_on_the_results": {"notes": ["The remaining notes are on the crystal's structure and ground state.", "The crystal lies 34 meV per atom above another structure of this formula, one built by analogy with a form of MoP, in space group P-6m2."]}, "run_times": {"this_property": ["Our DFT code, r²SCAN single point with Bader charges (8 atoms, 792 k-points): 28 s on 4 vCPUs (AMD EPYC)."]}}